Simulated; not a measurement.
{"formula": "TlMnGeCl6", "space_group": "P312", "property": "orbital make-up of the electronic states", "method": {"name": "r²SCAN+U+rVV10 (U = 1.7 eV on Mn), with Löwdin's projections of the states", "program": "our DFT code", "known_error": "In our tests on eleven compounds of Cr to Ni, VASP's U, which acts on other orbitals than our DFT code's, gave the d states 1 to 9 points more of the valence edge, in one made the lowest empty state another band's, and moved the d states' centre up by up to 0.4 eV and the anion's p down by up to 0.6 in the five where those were compared, while another choice of orbitals often changes a share by 10 to 60% of itself."}, "notes": ["Our DFT code projects the states on free atoms' orbitals, made orthogonal by Löwdin's method, and our own script averages over energy, so counts and shares are approximate.", "A shell's centre is the mean energy of the middle 80% of its filled states, over all its element's atoms, and its marks are the means around their 10% and 90% points. Its count includes its share of the bonds, so a formally empty shell has one too.", "Energies are from the valence-band top, and states are counted down to −12 eV, or −17 for Tl 6s, Tl 6p, Ge 4s, Ge 4p and Cl 3p. A shell may have gaps between its marks, so its centre is a mean and needn't be a level. Weight in a distant band can pull a mark far out, and the centre too.", "The U lowers the filled states of the shell that it acts on and raises the empty ones, so these figures depend on its size.", "The shares of the highest filled and the lowest empty state are means over any states that are degenerate with them. Those within 0.3 eV can differ, since a flatter band nearby can outweigh that state.", "The rest of the states lies in shells that aren't named, such as most elements' outer s, or in no orbital, as between the atoms. Most metals' empty p shells aren't projected on, so their neighbours' counts and shares take in part of that weight.", "These states are calculated without spin–orbit coupling, which would split Tl 6p.", "The remaining notes are on the crystal's structure and ground state.", "In our tests on five chlorides and bromides, the gap in r²SCAN with a U was up to 1.5 eV too narrow.", "r²SCAN+U+rVV10 can choose the wrong magnetic order, or give one to a crystal that really has none."], "caution": "The crystal's structure or ground state is in some doubt; see the notes after the results.", "values": {"filled_shells": {"Tl 6s": {"electrons_per_atom": 2.0, "centre_eV": -3.94, "lower_mark_eV": -5.8, "upper_mark_eV": -1.5}, "Tl 6p": {"electrons_per_atom": 0.7, "centre_eV": null, "lower_mark_eV": null, "upper_mark_eV": -2.2}, "Mn 3d": {"electrons_per_atom": 5.2, "centre_eV": -3.63, "lower_mark_eV": -5.0, "upper_mark_eV": -1.4}, "Ge 4s": {"electrons_per_atom": 1.6, "centre_eV": -7.46, "lower_mark_eV": -14.0, "upper_mark_eV": -0.1}, "Ge 4p": {"electrons_per_atom": 1.7, "centre_eV": null, "lower_mark_eV": null, "upper_mark_eV": -3.7}, "Cl 3p": {"electrons_per_atom": 5.4, "centre_eV": -3.32, "lower_mark_eV": -5.3, "upper_mark_eV": -1.9}}, "shares_within_0.3_eV_of_the_valence_band_top_percent": {"Cl 3p": 58, "Ge 4s": 33, "Mn 3d": 2, "Tl 6p": 2, "Tl 6s": 2, "the rest": 3}, "shares_within_0.3_eV_of_the_conduction_band_bottom_percent": {"Cl 3p": 57, "Ge 4s": 34, "Tl 6p": 3, "Tl 6s": 1, "Mn 3d": 1, "the rest": 4}, "shares_of_the_highest_filled_state_percent": {"Cl 3p": 55, "Ge 4s": 30, "Tl 6s": 6, "Mn 3d": 3, "Tl 6p": 2, "the rest": 3}, "shares_of_the_lowest_empty_state_percent": {"Cl 3p": 57, "Ge 4s": 35, "Tl 6p": 3, "Mn 3d": 1, "the rest": 4}}, "structure": {"cell": {"a": 6.475, "c": 6.894}, "sites": [["Tl", "1a", 0, 0, 0], ["Mn", "1d", "1/3", "2/3", 0.5], ["Ge", "1f", "2/3", "1/3", 0.5], ["Cl", "6l", 0.3732, 0.0073, 0.2933]], "relaxed_in": "r²SCAN+U+rVV10 (U = 1.7 eV on Mn)", "starting_structure": "a calculated one from the Alexandria database"}, "ground_state": {"method": "r²SCAN+U+rVV10", "program": "our DFT code", "energy_above_hull_meV_per_atom": 123, "magnetic_order": "antiferromagnetic"}, "notes_on_the_results": {"notes": ["Part of Tl 6p lies far down, among the s bands, which pull its lower mark down to −15.9 eV, and can pull its centre too, which comes out at −6.36 eV, so neither is given as a value.", "Part of Ge 4p lies far down, among the s bands, which pull its lower mark down to −15.7 eV, and can pull its centre too, which comes out at −7.35 eV, so neither is given as a value.", "The remaining notes are on the crystal's structure and ground state.", "The crystal's relaxation began in space group C2 with 9 atoms in the primitive cell, and ended within 0.03 Å of the higher symmetry of space group P312.", "The electrons with a U may settle in several states, and this is the lowest that a search found in this cell."]}, "run_times": {"this_property": ["Our DFT code, r²SCAN+U+rVV10 single point with density of states (18 atoms, 75 k-points, 400-point k-mesh for the density of states, spin-polarised): 3.2 min on 16 vCPUs (Intel Xeon)."]}}